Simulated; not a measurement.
{"formula": "Tl3CeBi3S8", "space_group": "R-3m", "property": "band gap", "method": {"name": "HSE06, without phonons or spin–orbit coupling, but for the values that name the coupling", "program": "dft", "known_error": "In our three tests on gaps that end in an empty f level, HSE06 without spin–orbit coupling lay 0 to 1.1 eV above the measured optical gap."}, "notes": ["The change that spin–orbit coupling makes to the gap is from HSE06 made self-consistent with it.", "The remaining notes are on the crystal's structure and ground state.", "r²SCAN leaves the 4f electron of trivalent Ce at the Fermi level, which can make an insulator a metal. A partly filled 4f shell has several states in r²SCAN, and a calculation can end in one that is up to 0.1 eV per atom above the lowest."], "caution": "The crystal's structure or ground state is in some doubt; see the notes after the results.", "structure": {"cell": {"a": 8.139, "c": 22.18}, "sites": [["Tl", "9d", 0.5, 0, 0.5], ["Ce", "3a", 0, 0, 0], ["Bi", "9e", 0.5, 0, 0], ["S", "6c", 0, 0, 0.2624], ["S", "18h", 0.1621, 0.8379, 0.0684]], "relaxed_in": "r²SCAN+rVV10", "starting_structure": "a calculated one from the Alexandria database"}, "values": {"band_gap_eV": 1.13, "gap_type": "direct", "valence_top_at": "Γ", "conduction_bottom_at": "Γ", "least_direct_gap_eV": 1.13, "band_gap_with_spin_orbit_eV": 0.77, "least_direct_gap_with_spin_orbit_eV": 0.77}, "ground_state": {"method": "r²SCAN+rVV10", "program": "dft", "energy_above_hull_meV_per_atom": 32, "band_gap_eV": 0.5, "band_gap_with_spin_orbit_eV": 0.39, "magnetic_order": "none"}, "notes_on_the_results": {"notes": ["The coupling changes the ground state's gap by at most a third, and on average narrows its direct gaps by under a third of the least one, so the bands are taken not to be inverted by it.", "The remaining notes are on the crystal's structure and ground state.", "Its Ce comes out tetravalent, with no moment, which is doubtful in a compound without N, O, F or Cl: in our tests Ce was trivalent in all 30 such compounds that had a gap and a measured structure, though most of their formulas ask for that. So the real crystal, if it exists, may have moments on Ce, and then a narrower gap or none, whatever the method's usual error."]}, "run_times": {"this_property": ["HSE06 single point with band energies, 3 runs (15 atoms): from 44 s (16 k-points, bands at 2 k-points) to 7.4 min (50 k-points, bands at 2 k-points) on 16 vCPUs, summing to 8.9 min.", "HSE06+SOC single point (15 atoms, 25 k-points): 10 min on 16 vCPUs (Intel Xeon).", "Together these used 5.1 vCPU-hours."]}}